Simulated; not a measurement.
{"formula": "Zn2Ga2Al3", "space_group": "C2/m", "property": "Bader charges", "method": {"name": "r²SCAN, with Bader's analysis of the density", "program": "our DFT code", "known_error": "In our tests on over 100 crystals, our DFT code's and VASP's mean charges of an element differed by 0.01 e in the median, and by about 0.3 e at most, in perchlorates, where our DFT code's match a calculation with all the electrons."}, "notes": ["A Bader charge is not an oxidation state: in a salt it's usually smaller, and in an alloy it also counts how the atoms share the space.", "Our own script averages the atoms' charges, and gives any maximum of the density on a bond between two like atoms of a non-metal or metalloid to those atoms.", "Electrons between the atoms, as in an electride, count as an atom's unless the density has a maximum there."], "values": {"mean_charges_e": {"Zn": -0.27, "Ga": -0.38, "Al": 0.43}, "mean_basin_volumes_Å3": {"Zn": 16.0, "Ga": 18.2, "Al": 14.3}}, "structure": {"cell": {"a": 12.332, "b": 2.842, "c": 6.809, "beta": 111.07}, "sites": [["Zn", "4i", 0.4237, 0, 0.2736], ["Ga", "4i", 0.1353, 0, 0.4275], ["Al", "2a", 0, 0, 0], ["Al", "4i", 0.284, 0, 0.8515]], "relaxed_in": "r²SCAN", "starting_structure": "a calculated one from the Alexandria database"}, "ground_state": {"method": "r²SCAN", "program": "our DFT code", "energy_above_hull_meV_per_atom": 69, "magnetic_order": "none"}, "run_times": {"this_property": ["Our DFT code, r²SCAN single point with Bader charges (7 atoms, 864 k-points): 10 s on 16 vCPUs (AMD EPYC)."]}}